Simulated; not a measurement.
{"formula": "Cs2ThBr6", "space_group": "Fm-3m", "property": "orbital make-up of the electronic states", "method": {"name": "r²SCAN+rVV10, with Löwdin's projections of the states", "program": "our DFT code", "known_error": "In our tests on 61 crystals, our DFT code and VASP agreed within 0.05 eV on a centre and 1 point on a share nine times in ten, but another choice of orbitals often changes a share by 10 to 60% of itself, and typically moves a centre by 0.1 eV, or by 0.3 for an early metal's d and 0.7 for a metal's p."}, "notes": ["Our DFT code projects the states on free atoms' orbitals, made orthogonal by Löwdin's method, and our own script averages over energy, so counts and shares are approximate.", "A shell's centre is the mean energy of the middle 80% of its filled states, over all its element's atoms, and its marks are the means around their 10% and 90% points. Its count includes its share of the bonds, so a formally empty shell has one too.", "Energies are from the valence-band top, and states are counted down to −12 eV, or −17 for Cs 5p, Th 6d and Br 4p. A shell may have gaps between its marks, so its centre is a mean and needn't be a level. Weight in a distant band can pull a mark far out, and the centre too.", "The shares of the highest filled and the lowest empty state are means over any states that are degenerate with them. Those within 0.3 eV can differ, since a flatter band nearby can outweigh that state.", "In reality the 5f states of Th are much changed by spin–orbit coupling and by correlation, which are left out, so their figures are only a rough guide.", "The rest of the states lies in shells that aren't named, such as most elements' outer s, or in no orbital, as between the atoms. Most metals' empty p shells aren't projected on, so their neighbours' counts and shares take in part of that weight.", "The empty d shell of Cs isn't projected on, so the other atoms' shares take in part of that weight.", "The d shell of Th is wide enough to take in part of the neighbours' states, so its weight in the filled states can be too high.", "The f shell of Th is empty in the free atom, so its count is mixed in from other states, and its weight in the filled states depends much on the projection.", "r²SCAN puts the empty f levels of Th too low, so their share of the lowest empty states can be too high.", "These states are calculated without spin–orbit coupling, which would split Br 4p, Cs 5p, Th 5f and Th 6d.", "The remaining notes are on the crystal's structure and ground state.", "The gap of a halide in r²SCAN+rVV10 is typically 25 to 35% too narrow, by our tests.", "With spin–orbit coupling a gap in r²SCAN+rVV10 is usually too narrow, so it needn't be nearer the real one than the gap without."], "values": {"filled_shells": {"Cs 5p": {"electrons_per_atom": 6.0, "centre_eV": -6.56, "lower_mark_eV": -6.6, "upper_mark_eV": -6.5}, "Th 6d": {"electrons_per_atom": 2.2, "centre_eV": null, "lower_mark_eV": null, "upper_mark_eV": -1.2}, "Th 5f": {"electrons_per_atom": 0.7, "centre_eV": -0.66, "lower_mark_eV": -1.2, "upper_mark_eV": -0.3}, "Br 4p": {"electrons_per_atom": 5.4, "centre_eV": -1.06, "lower_mark_eV": -2.1, "upper_mark_eV": -0.3}}, "shares_within_0.3_eV_of_the_valence_band_top_percent": {"Br 4p": 97, "Th 5f": 1, "the rest": 1}, "shares_within_0.3_eV_of_the_conduction_band_bottom_percent": {"Th 5f": 91, "Th 6d": 3, "Br 4p": 3, "the rest": 3}, "shares_of_the_highest_filled_state_percent": {"Br 4p": 100}, "shares_of_the_lowest_empty_state_percent": {"Th 5f": 96, "the rest": 4}}, "structure": {"cell": {"a": 11.111}, "sites": [["Cs", "8c", 0.25, 0.25, 0.25], ["Th", "4a", 0, 0, 0], ["Br", "24e", 0.2548, 0, 0]], "relaxed_in": "r²SCAN+rVV10", "starting_structure": "a calculated one from the Open Quantum Materials Database"}, "ground_state": {"method": "r²SCAN+rVV10", "program": "our DFT code", "energy_above_hull_meV_per_atom": 0, "magnetic_order": "none"}, "notes_on_the_results": {"notes": ["Part of Th 6d lies far down, among the s bands, which pull its lower mark down to −13.3 eV, and can pull its centre too, which comes out at −3.11 eV, so neither is given as a value.", "The highest energy at which Cs 5p holds most of the states is −6.49 eV, and the next band begins 3.75 eV above that."]}, "run_times": {"this_property": ["Our DFT code, r²SCAN+rVV10 single point with density of states (9 atoms, 4×4×4 k-mesh, 9×9×9 k-mesh for the density of states): 14 s on 16 vCPUs (Intel Xeon)."]}}